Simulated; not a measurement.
{"formula": "YRuAl", "space_group": "Pnma", "property": "optical response and colour of a metal", "method": {"name": "r²SCAN", "program": "dft", "known_error": "In our tests on 21 metals, its reflectance near 633 nm missed the measured one by 4 percentage points in the median, but by 19 to 28 in copper, TiN and AuAl₂, and in an earlier test by 38 in VN."}, "notes": ["The spectrum is that of independent particles, without local fields or spin–orbit coupling. The free electrons' damping isn't calculated, but taken as 0.1 eV. The transitions between bands are smeared by 0.1 eV, and their lifetimes, which would smooth peaks and dips, are left out.", "A reflectance is a flat surface's at normal incidence, and the colour is that of its mirror reflection in daylight. They and ε are means over polarisations. The film is free-standing and has that mean ε, and the sunlight is AM1.5G. The sphere is far smaller than the wavelength, and a value for a range is a mean over photon energy.", "The lowest plasmon is taken as the first energy at which ε₁ rises through zero with an ε₂ under 2, or under 5 if that zero is sharp. The strongest peak of energy loss can lie far higher. Over 8 eV ε₁ often grazes zero, so the plasmon can be many eV wide, and another zero could have counted. Its energy hasn't been tested against measurement."], "caution": "The crystal's structure or ground state is in some doubt; see the notes after the results.", "structure": {"cell": {"a": 6.948, "b": 4.086, "c": 15.929}, "sites": [["Y", "4c", 0.0329, 0.25, 0.2192], ["Y", "4c", 0.1572, 0.25, 0.4369], ["Ru", "4c", 0.2304, 0.25, 0.0634], ["Ru", "4c", 0.2588, 0.25, 0.8128], ["Al", "4c", -0.0003, 0.25, 0.9337], ["Al", "4c", 0.1402, 0.25, 0.6503]], "relaxed_in": "r²SCAN", "starting_structure": "a guess, made by putting other elements into another crystal's structure, and relaxing or resizing it with learned potentials"}, "values": {"unscreened_plasma_energy_of_free_electrons_eV": 2.85, "least_unscreened_plasma_energy_over_polarisations_eV": 2.42, "polarisation_of_plasmon_and_onset": "along b", "lowest_plasmon_eV": 15.17, "interband_onset_eV": null, "reflectance_percent": {"450 nm": 60, "550 nm": 65, "633 nm": 65, "650 nm": 65}, "permittivity_at_633_nm": {"ε1": -8.4, "ε2": 31}, "interband_ε2": {"0.5 eV": 67, "0.75 eV": 46, "1 eV": 45, "1.25 eV": 41, "1.5 eV": 37, "2 eV": 29, "3 eV": 12, "5 eV": 6.6}, "plasmonic_quality_−ε1/ε2_at_633_nm": 0.27, "colour_CIELAB": {"L*": 84, "a*": -1, "b*": 4, "C*": 4}, "sunlight_absorbed_by_an_opaque_piece_percent": 37, "daylight_through_a_10_nm_film_percent": 17, "width_of_hyperbolic_range_eV": 0.0, "absorption_of_a_small_sphere_in_water_um2_per_um3": {"400 to 700 nm": 15, "700 to 1350 nm": 3.6}, "mean_interband_ε2_from_800_to_2500_nm": 45}, "ground_state": {"method": "r²SCAN", "program": "dft", "energy_above_hull_meV_per_atom": 18, "magnetic_order": "none"}, "notes_on_the_results": {"notes": ["The free electrons' plasma energy is 2.85 eV (2.6 along a, 3.4 along b and 2.4 along c). The plasmon is given for light polarised along b, where the crystal conducts best. That polarisation's ε₁ first rises through zero at 0.70 eV, but with an ε₂ of 54 that is too damped to count as a plasmon. The lowest zero that is sharp, or has little loss, is the plasmon at 15.17 eV.", "For light polarised along b, the ε₂ of the transitions between bands is already over 1 at 0.3 eV, the lowest energy that is looked at, so no onset is given. A clear window, in which it stays under 1 just above the plasmon, is looked for only where the plasmon lies under 5 eV.", "At 633 nm, depending on the polarisation, it reflects 64% along a, 67% along b and 65% along c, a contrast of 3 points.", "The absorption of a small sphere of it in water has no strong, clear peak between 0.5 and 5 eV, but rises to 77 μm² per μm³ by 5 eV. The sphere's plasmon needs ε₁ near −3.5 and a small ε₂.", "From 1.10 eV to 1.38 eV, ε₁ is negative for one polarisation and positive for another, and that is the widest of several such stretches. But to count as hyperbolic it has to be larger in size than ε₂ in both, and no such range is 0.05 eV wide. Within that stretch it comes nearest at 1.20 eV, where ε is 7.0 + 40i along a, −3.5 + 42i along b and 11 + 45i along c.", "The remaining notes are on the crystal's structure and ground state.", "Another structure of this formula, one from OQMD in space group Pnma too but with its atoms arranged differently, lies 9 meV per atom below the crystal."]}, "run_times": {"this_property": ["r²SCAN single point with independent-particle optics (24 atoms, 140 k-points, 70-point k-mesh for the optics, 335 bands, k·p interpolation between the k-points): 3.0 min on 16 vCPUs (Intel Xeon)."]}}